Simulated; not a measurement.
{"material": "amorphous Ti₃₁Zr₂₈Hf₂₆La₁₅ oxide", "family": "amorphous high-κ oxides", "design": {"base": "Hf", "second": "La", "second_percent": 15, "third": "Zr", "third_percent": 28, "fourth": "Ti", "fourth_percent": 31, "nitrogen": 0}, "nominal_atomic_percent": {"Hf": 8.89, "La": 5.13, "O": 65.81, "Ti": 10.6, "Zr": 9.57}, "method": "One cell of this glass, which learned potentials quenched from the melt and DFT then relaxed. One cell's values scatter about the glass's. Springs kept the hot anions from pairing. So fast a quench leaves more disorder than a real glass has, and the composition may really crystallise or unmix. VASP then calculated the cells in r²SCAN+rVV10 at one k-point, without spin. A cell counts as relaxed if no force is over 0.15 eV/Å. A learned potential proposes how the ions follow a strain or a field, and directions in which it slides are pinned. That can leave one cell's modulus a fifth too high. The moduli are Voigt's averages, an upper bound. Neighbours are counted within 1.32 times the cation's usual distance to its three nearest anions, and their means are over the cations. The mean bond length averages each kind of bond's median. The formation energy is from the elements' crystals and molecules, whose runs had their own cutoff and k-meshes, with no correction. The electrons' responses are plain r²SCAN's. The spectrum is of independent electrons on a finer mesh, with the empty bands raised by HSE06's shift. Tauc's line is fitted where α is 30,000 to 200,000 per cm, and no gap is given where it ends well below the cells' lowest transitions. The index is at 633 nm, from ε∞ in a finite field, with that spectrum's dispersion.", "check_against_measurements": {"summary": "Against measurements on dense films and bulk glasses of oxides and oxynitrides, this method's mean error, and its root-mean-square error in a change, were: density 1% low and 5% (45 cases); Young's modulus 18% low and 21% (29 cases); index 1% high and 3% (34 cases); dielectric constant κ 3% low and 37% (76 cases); Tauc gap 13% low and 23% (31 cases, and 1 with no value). Over amorphous materials of all sorts, they were 1% high and 2% for 50 bond lengths, and 1% high and 13% for 53 coordination numbers. No formation energy or thermal conductivity was compared.", "properties": {"density": {"bar": "met", "least_change_taken_as_resolved": "12%"}, "Young's modulus": {"bar": "missed, with an error in a change of 21% (23% among films), against a bar of 11% and 64% for predicting no change", "least_change_taken_as_resolved": "26%"}, "refractive index": {"bar": "missed, with an error in a change of 4.1% among films, against a bar of 3.5% and 19% for predicting no change", "least_change_taken_as_resolved": "7%"}, "dielectric constant κ": {"bar": "missed, with an error in a change of 37% (45% among films), against a bar of 15% and 90% for predicting no change", "least_change_taken_as_resolved": "57%"}, "Tauc gap": {"bar": "missed, with an error in a change of 23%, against a bar of 9% and 39% for predicting no change", "least_change_taken_as_resolved": "26%"}, "mean bond length": {"bar": "missed, with an error in a change of 2.7% among films, against a bar of 2% and 22% for predicting no change", "least_change_taken_as_resolved": "4%"}, "mean coordination number": {"bar": "missed, with an error in a change of 13% (15% among films), against a bar of 10% and 69% for predicting no change", "least_change_taken_as_resolved": "17%"}}}, "atoms_in_the_cell": {"Hf": 9, "La": 6, "O": 67, "Ti": 11, "Zr": 9}, "density_g_per_cm3": 6.18, "youngs_modulus_gpa": 120.403, "mean_coordination": 6.371, "mean_bond_length_angstrom": 2.15, "formation_energy_ev_per_atom": -3.605, "static_dielectric_constant": 24.558, "refractive_index": 2.177, "tauc_gap_ev": 4.542, "bulk_modulus_gpa": 117.436, "shear_modulus_gpa": 45.294, "electronic_dielectric_constant": 4.555, "hse06_gap_between_levels_at_gamma_ev": 4.617, "failures": [], "structure_from_the_learned_potential": {"cubic_cell_side_angstrom": 10.952, "positions_angstrom": {"Hf": [[1.983, 2.166, 1.692], [9.526, 5.122, 4.501], [6.572, 6.644, 6.139], [1.639, 5.304, 3.752], [7.396, 7.304, 3.005], [2.178, 9.587, 10.792], [0.963, 6.923, 6.694], [6.592, 0.074, 3.477], [7.206, 6.599, 10.726]], "La": [[9.604, 9.604, 4.483], [7.606, 2.371, 5.674], [8.006, 2.406, 10.033], [1.426, 10.279, 7.273], [3.939, 6.717, 1.451], [3.937, 7.457, 8.338]], "O": [[3.766, 3.428, 5.085], [8.929, 0.702, 0.344], [0.953, 3.64, 4.88], [0.373, 8.08, 8.782], [5.819, 2.136, 4.14], [4.291, 10.766, 6.652], [7.902, 8.867, 0.149], [2.011, 6.145, 8.441], [2.319, 5.523, 5.865], [4.548, 10.866, 3.545], [6.1, 7.591, 1.528], [2.849, 2.824, 10.499], [0.151, 2.003, 2.863], [10.541, 5.264, 2.694], [9.243, 9.831, 8.917], [0.038, 0.369, 5.335], [2.363, 0.182, 1.156], [4.033, 5.113, 10.435], [5.572, 7.666, 10.044], [5.93, 6.464, 4.183], [3.594, 5.523, 3.462], [0.359, 8.688, 0.591], [5.495, 4.57, 1.989], [10.251, 5.99, 7.539], [5.497, 2.674, 9.339], [1.608, 7.068, 2.557], [4.064, 2.066, 1.723], [9.628, 4.135, 9.887], [10.332, 1.875, 8.54], [10.574, 8.591, 6.358], [7.61, 8.425, 6.791], [7.652, 3.451, 7.894], [6.811, 4.623, 10.714], [3.73, 4.057, 7.79], [2.471, 7.505, 10.638], [6.853, 10.907, 5.612], [5.846, 5.81, 7.882], [0.181, 6.333, 4.881], [1.726, 4.129, 1.98], [5.348, 2.107, 6.918], [5.194, 8.129, 6.38], [2.341, 8.343, 6.687], [6.245, 4.475, 5.866], [9.499, 7.857, 2.855], [9.067, 3.178, 1.362], [7.772, 4.146, 3.62], [10.506, 6.356, 0.32], [8.06, 5.92, 1.581], [0.657, 10.815, 9.936], [6.657, 2.488, 1.066], [0.431, 2.297, 0.28], [8.376, 6.87, 9.225], [1.206, 4.901, 10.362], [8.41, 1.036, 3.518], [2.47, 1.426, 3.643], [4.824, 0.417, 10.59], [2.455, 1.168, 8.57], [6.164, 10.662, 1.58], [4.014, 9.271, 0.911], [7.353, 9.187, 3.677], [1.191, 3.625, 7.986], [2.247, 1.727, 6.116], [3.163, 9.671, 9.074], [6.019, 10.198, 8.588], [9.478, 3.756, 5.939], [8.315, 6.591, 4.972], [10.159, 10.48, 2.181]], "Ti": [[2.426, 3.764, 6.423], [4.239, 0.158, 1.64], [6.05, 9.728, 6.787], [9.594, 1.205, 2.087], [2.684, 4.338, 9.418], [0.98, 1.767, 4.634], [10.894, 7.279, 1.881], [0.948, 6.796, 9.942], [7.437, 4.076, 1.762], [5.799, 3.912, 7.771], [0.89, 1.682, 9.494]], "Zr": [[5.947, 9.517, 10.785], [4.45, 0.843, 8.589], [9.673, 9.872, 10.87], [4.129, 1.352, 5.148], [10.714, 4.299, 0.792], [4.932, 3.318, 0.284], [10.092, 4.036, 7.96], [5.221, 4.413, 4.029], [9.27, 8.112, 7.981]]}}, "structure_relaxed_by_dft": {"cubic_cell_side_angstrom": 10.93, "positions_angstrom": {"Hf": [[1.951, 2.143, 1.745], [9.495, 5.112, 4.447], [6.568, 6.628, 6.117], [1.639, 5.285, 3.707], [7.388, 7.291, 2.989], [2.154, 9.536, 10.781], [1.009, 6.896, 6.63], [6.568, 0.092, 3.464], [7.196, 6.565, 10.676]], "La": [[9.525, 9.595, 4.509], [7.604, 2.365, 5.663], [7.973, 2.392, 10.008], [1.346, 10.271, 7.3], [3.94, 6.702, 1.446], [3.952, 7.481, 8.313]], "O": [[3.763, 3.393, 5.029], [8.896, 0.698, 0.365], [0.97, 3.624, 4.848], [0.411, 8.183, 8.868], [5.818, 2.1, 4.12], [4.332, 10.739, 6.624], [7.903, 8.82, 0.125], [2.064, 6.14, 8.382], [2.357, 5.521, 5.797], [4.535, 10.837, 3.525], [6.104, 7.578, 1.5], [2.794, 2.791, 10.457], [0.13, 2.018, 2.904], [10.535, 5.247, 2.67], [9.233, 9.836, 8.896], [10.89, 0.39, 5.391], [2.357, 0.195, 1.121], [3.988, 5.074, 10.416], [5.56, 7.63, 10.024], [5.92, 6.454, 4.167], [3.595, 5.497, 3.429], [0.351, 8.757, 0.716], [5.471, 4.539, 1.971], [10.37, 6.042, 7.692], [5.479, 2.649, 9.312], [1.614, 7.058, 2.564], [4.033, 2.06, 1.753], [9.525, 4.154, 9.895], [10.37, 1.941, 8.585], [10.566, 8.545, 6.352], [7.623, 8.414, 6.773], [7.653, 3.431, 7.872], [6.758, 4.599, 10.686], [3.73, 4.01, 7.759], [2.411, 7.451, 10.625], [6.927, 10.881, 5.608], [5.824, 5.794, 7.856], [0.172, 6.29, 4.873], [1.728, 4.125, 1.933], [5.35, 2.098, 6.891], [5.212, 8.122, 6.349], [2.332, 8.356, 6.692], [6.227, 4.462, 5.855], [9.474, 7.828, 2.87], [9.031, 3.171, 1.381], [7.729, 4.172, 3.61], [10.532, 6.372, 0.3], [8.06, 5.902, 1.549], [0.662, 10.79, 9.933], [6.628, 2.468, 1.054], [0.397, 2.271, 0.343], [8.322, 6.823, 9.138], [1.115, 4.809, 10.209], [8.38, 1.066, 3.528], [2.423, 1.355, 3.652], [4.835, 0.443, 10.598], [2.463, 1.177, 8.55], [6.17, 10.624, 1.573], [3.992, 9.238, 0.907], [7.31, 9.162, 3.662], [1.192, 3.684, 7.841], [2.237, 1.709, 6.106], [3.191, 9.679, 9.091], [6.024, 10.168, 8.587], [9.472, 3.824, 5.955], [8.312, 6.588, 4.972], [10.107, 10.47, 2.232]], "Ti": [[2.416, 3.759, 6.376], [4.235, 0.158, 1.596], [6.08, 9.712, 6.772], [9.562, 1.22, 2.105], [2.682, 4.308, 9.358], [0.95, 1.751, 4.669], [10.886, 7.299, 1.872], [0.937, 6.731, 9.827], [7.402, 4.072, 1.738], [5.788, 3.894, 7.746], [0.936, 1.662, 9.555]], "Zr": [[5.936, 9.478, 10.773], [4.449, 0.824, 8.553], [9.653, 9.864, 10.869], [4.102, 1.327, 5.115], [10.668, 4.297, 0.771], [4.894, 3.272, 0.284], [10.072, 4.051, 7.975], [5.219, 4.398, 4.011], [9.281, 8.104, 7.978]]}}, "run_times": ["melt and quench on the learned potential PET-MAD-S 1.6 (with VASP's single points, to correct its pressure), 6 runs (97 to 102 atoms): 6,197 to 8,776 s each on 4 vCPUs (AMD EPYC, Intel Xeon).", "r²SCAN+rVV10 relaxation in VASP, 6 runs (97 to 102 atoms): 475 to 2,487 s each on 16 vCPUs (AMD EPYC, Intel Xeon).", "r²SCAN response to a field in VASP, 4 runs (97 to 102 atoms): 2,515 to 4,021 s each on 16 vCPUs (AMD EPYC, Intel Xeon).", "r²SCAN+rVV10 force constants in VASP, 4 runs (97 to 102 atoms): 973 to 1,687 s each on 16 vCPUs (AMD EPYC).", "r²SCAN+rVV10 elastic constants in VASP, 6 runs (97 to 102 atoms): 878 to 4,073 s each on 16 vCPUs (AMD EPYC, Intel Xeon).", "HSE06 levels in VASP, 4 runs (97 to 102 atoms): 390 to 550 s each on 16 vCPUs (AMD EPYC, Intel Xeon).", "r²SCAN optical spectrum in VASP, 4 runs (97 to 102 atoms): 934 to 1,312 s each on 16 vCPUs (AMD EPYC, Intel Xeon)."]}